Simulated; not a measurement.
{"formula": "BaTiO3", "space_group": "P4mm", "property": "point defect", "of": {"defect": "Fe on Ba's site"}, "method": {"name": "DD-RSH-CAM supercell at one k-point, with the atoms relaxed from where r²SCAN left them after a search in PBEsol, and corrected for its size", "program": "VASP 6.6.1, with our DFT code for the band gap and the permittivities, and pydefect 0.10.1 for the correction", "known_error": "Only four levels of V to Ni in semiconductors were checked, which were 0.5 eV from measured ones on average and up to 1.2; those tests had no relaxation in the hybrid. This method failed a later check on 3d metals on a host atom's site, though it would have passed without the cases in Ge. It missed 4 of 13 measured levels, and we allowed at most a fifth. With each missed one put at a band edge, it was off by 27% of the gap on average, and a guess of mid-gap by 28%. That leaves out 32 more, which it hadn't settled or hadn't been run for. Of the 8 in hosts other than Ge it missed 1, and was off by 19%, against that guess's 23%."}, "notes": ["Charges from +2 to −2 were calculated, in a supercell of 60 atoms whose images lie 9.8 Å apart. There, at one mean-value k-point, away from Γ, VASP relaxed 37 defect structures with PBEsol, and then, with r²SCAN, the best at each charge that the defect held. A relaxation stops, often at its first step in the second functional, once it is predicted to gain under 4 meV more in the first or 8 meV in the second, and that gain is counted. One that runs out of steps may have up to 50 meV left. The size correction (after Kumagai and Oba) uses a static permittivity taken as 21 to over 200 by axis. In our DFT code's perturbation theory with r²SCAN a polar vibration is imaginary, at 129i cm⁻¹, so the crystal has no static permittivity of its own, and that vibration is taken as real and very soft.", "Where Fe has a partly filled d or f shell, its levels are less sure, since its starting structures and spins come from semilocal functionals, and a hybrid too can misplace such a shell.", "An electron that might trap itself beside it wasn't sought. Only the nearest neighbours are listed, so longer bonds may be left out.", "The remaining notes are on the crystal's structure and ground state.", "The gap in r²SCAN is typically 20 to 30% too narrow, by our tests."], "caution": "Some of these results are doubtful; see the notes after them.", "values": {"host_band_gap_eV": 4.34, "stable_charges": null, "transition_levels": [{"charges": "+2/+1", "above_valence_band_eV": null, "below_conduction_band_eV": null}, {"charges": "+1/0", "above_valence_band_eV": null, "below_conduction_band_eV": null}, {"charges": "0/-2", "above_valence_band_eV": null, "below_conduction_band_eV": null}]}, "structure": {"cell": {"a": 3.972, "c": 4.113}, "sites": [["Ba", "1a", 0, 0, 0], ["Ti", "1b", 0.5, 0.5, 0.4819], ["O", "1b", 0.5, 0.5, 0.0391], ["O", "2c", 0.5, 0, 0.5222]], "relaxed_in": "r²SCAN", "starting_structure": "a measured one from the Crystallography Open Database"}, "ground_state": {"method": "r²SCAN", "program": "our DFT code", "energy_above_hull_meV_per_atom": 0, "magnetic_order": "none"}, "notes_on_the_results": {"notes": ["By its imaginary polar vibration the perfect crystal would distort at 0 K, and these numbers are for the undistorted form.", "VASP then relaxed the perfect cell and five of the defect's structures in DD-RSH-CAM, on the same lattice. The perfect cell's atoms moved by up to 0.03 Å, which gained 0.13 eV, and the defect's structures were given the same moves beforehand. The valence-band top is the perfect cell's highest level, moved by r²SCAN's step from its k-point to the true top. The gap of 4.34 eV is DD-RSH-CAM's by our DFT code on r²SCAN's structure, plus the 0.06 eV by which relaxing widened it at the cell's k-point. DD-RSH-CAM's share of exact exchange falls from 100% at short range to 18% at long range, which is the inverse of the crystal's electronic permittivity, and is half way between at 0.3 Å. Where a band edge is made of d levels whose shell isn't full, DD-RSH-CAM's gap can be far too wide: by 1 to 3 eV in the monoxides from MnO to NiO (Liu et al., 2020, J. Phys.: Condens. Matter 32, 015502). In our tests it is 0.7 eV too wide in TiO₂, whose shell is empty, and in LiCoO₂, whose cobalt has no moment, it is 6.5 eV where HSE06 gives 4.2.", "With r²SCAN, VASP also ran the states that are stable or nearly so in a larger supercell, of 130 atoms whose images lie 12.6 Å apart, but not every run there finished and came to rest. So they all keep the first cell's energies.", "As the Fermi level rises through the gap, the defect's charge seems to go from +2 to +1, then 0, then −2. (+2/+1) isn't settled, and came out 1.22 eV above the valence-band top and 3.12 eV below the conduction-band bottom. (+1/0) isn't settled, and came out 1.52 eV above the valence-band top and 2.82 eV below the conduction-band bottom. (0/−2) isn't settled: at a charge of −1, a further hole may well be held like the one before it, but this method can't show by how much. Whatever that state's energy, the charges 0 and −2 cross 4.18 eV above the valence-band top and 0.16 eV below the conduction-band bottom. The charge of 0 may not be stable at all, since the state at a charge of −1 may lie lower.", "Counting from the valence-band top, the study from r²SCAN's energies, in HSE06's gap of 3.3 eV, has (+2/+1) at 1.05 eV; (+1/0) at 2.20 eV. That puts (+2/+1) 2.26 eV and (+1/0) 1.11 eV below HSE06's conduction-band bottom.", "At a charge of 0, with four unpaired electrons and 95% of the atoms' spin on one Fe, it has 4 O at 2.07 Å, where Ba had 12 O at 2.78 to 2.94 Å (of which 8 O are now 3.10 to 3.85 Å away), and lies 1.1 Å off the site. At a charge of +1, with three unpaired electrons and 95% of the atoms' spin on one Fe, it has 4 O at 1.86 Å, where Ba had 12 O at 2.78 to 2.94 Å (of which 8 O are now 3.27 to 4.11 Å away), and lies 1.4 Å off the site. At a charge of −2, with four unpaired electrons and 97% of the atoms' spin on one Fe and two Ti, it has 4 O at 1.94 Å, where Ba had 12 O at 2.78 to 2.94 Å (of which 8 O are now 3.24 to 4.10 Å away), and lies 1.4 Å off the site. At a charge of +2, with four unpaired electrons and 93% of the atoms' spin on one Fe, it has 4 O at 1.84 Å, where Ba had 12 O at 2.78 to 2.94 Å (of which 8 O are now 3.18 to 3.99 Å away), and lies 1.3 Å off the site.", "The defect's own relaxation in DD-RSH-CAM gained 0.05 eV at +2, 0.03 eV at +1, 0.02 eV at 0 and 1.49 eV at −2.", "The following capture's numbers are only for information, and aren't settled, since its level isn't. At a charge of +1 the defect can capture an electron from the conduction-band bottom, which frees 2.82 eV. The atoms then move, by 3.2 amu^½ Å in mass-weighted distance, and give 1.72 eV to phonons, so the emission peaks at 1.10 eV. Of that relaxation, 0.40 eV is the correction for the cell's size, mostly for the ions' polarisation beyond it. The motion and its forces are only those within the cell. By the forces that set off that motion, the phonons' mean energy is 73 meV, and so the Huang–Rhys factor is 24. That makes the band 0.83 eV wide at half its height in the cold, and 0.89 eV at 300 K. The two states' parabolas cross 0.18 eV up, which is the classical barrier to capture without light. Any error in DD-RSH-CAM's gap passes into these energies.", "Another form of this crystal is 2 meV per atom lower, so this one may be unstable to a distortion that this supercell can't hold.", "The functionals r²SCAN and HSE06 agree that this defect can turn positive (a donor level), and that it is stable at a charge of +2, +1 and 0. A level counts here however deep it is, and needn't dope the crystal. The defect has no settled list of charges in DD-RSH-CAM. Of the levels that can be compared, (+2/+1) differs most: r²SCAN and HSE06 put it 32% and 18% of the way up their gaps, and differ by 14% of the gap. Levels that aren't settled in DD-RSH-CAM are left out of this comparison, and the functionals may differ more on those. These results aren't independent: each hybrid starts from r²SCAN's structures and spins and tries no other charge, and r²SCAN takes HSE06's band edges.", "Across a series of dopants on Ba's site in this crystal, r²SCAN, HSE06 and DD-RSH-CAM mostly agree on the trend of the levels that all three give as values. Among 9 dopants, 15 pairs of those levels have the same charges and lie at least 5% of the gap apart in some functional, and all three put 12 of these pairs in the same order. That leaves out any level that one of them doesn't settle, on which they may agree less. On whether a dopant can turn positive, negative, both or neither anywhere in the gap, they agree for 7 of the 7 whose stable charges all three give."]}, "run_times": {"this_property": ["Our DFT code, r²SCAN DFPT permittivity and Born charges with their ground state (5 atoms, 250 k-points, further k-points of its own for the field's response): 17 s on 4 vCPUs (Intel Xeon).", "Our DFT code, RPA@r²SCAN dielectric matrix at one q-point with its ground state (5 atoms, 8 k-points, 582 empty bands, 150 eV screening cutoff): 5 s on 4 vCPUs (AMD EPYC).", "Our DFT code, DD-RSH-CAM single point (5 atoms, 128 k-points): 12 s on 16 vCPUs (AMD EPYC).", "Our DFT code, r²SCAN single point (5 atoms, 128 k-points): 5 s on 4 vCPUs (AMD EPYC).", "Our DFT code, HSE06 single point (5 atoms, 128 k-points): 11 s on 16 vCPUs (AMD EPYC).", "Our DFT code, r²SCAN single point with band energies (5 atoms, 250 k-points, bands at 4 k-points): 5 s on 4 vCPUs (AMD EPYC).", "Our DFT code, r²SCAN DFPT Γ-point phonons, permittivity and Born charges with their ground state (5 atoms, 250 k-points, further k-points of its own for the field's response): 31 s on 4 vCPUs (Intel Xeon).", "pydefect, finite-size charge corrections, 43 runs: 2 to 4 s each on 4 vCPUs (AMD EPYC), summing to 2.0 min.", "Its runs, timed or not, include those on the perfect crystal, and the semilocal search for the defect's structures."]}}